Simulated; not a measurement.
{"formula": "La3NiAlS7", "space_group": "P6_3", "property": "electric field gradients and quadrupole couplings", "method": {"name": "r²SCAN", "program": "our DFT code", "known_error": "In our tests on 74 crystals, none a known magnet or with a U, 83 quadrupole couplings lay typically 10% from the measured ones, but small ones can be far off, and in four salts with nearly degenerate d orbitals Fe's Mössbauer splittings were mostly 1.6 to 3 times too large."}, "notes": ["The gradients are for atoms at rest. Vzz is the tensor's principal value of largest size. A coupling is the size of eQVzz/h, for the isotope's tabulated quadrupole moment Q (Stone, IAEA, INDC(NDS)-0833, 2021). A site's number counts its element's sites in the structure's order.", "The gradient at Ni is less sure than the known error says. In our repeats of gradients over 0.3 × 10²¹ V/m² that passed our other checks, our DFT code's and VASP's sizes differed by over a quarter at 17 of 48 sites of Ni and 12 of 44 of Ir, against 4% of all others.", "The gradients are those of the magnetic state, whose order, uneven filling of the orbitals or slight distortion can give a site a gradient or an asymmetry that the structure's symmetry forbids. Where it makes a site's atoms differ, the largest is given. An NQR line leaves out the hyperfine field of that order, which would split it.", "The remaining notes are on the crystal's structure and ground state.", "r²SCAN can choose the wrong magnetic order, or give one to a crystal that really has none."], "caution": "Some of these results are doubtful; see the notes after them.", "values": {"sites": {"La": {"Vzz_1e21_V_per_m2": -10.6, "asymmetry": 0.99, "isotope": "139La", "quadrupole_coupling_size_MHz": 52.6, "highest_NQR_line_MHz": 10.1}, "Ni": {"Vzz_1e21_V_per_m2": 1.2, "asymmetry": 0.0, "isotope": "61Ni", "quadrupole_coupling_size_MHz": 4.68, "highest_NQR_line_MHz": 2.34}, "Al": {"Vzz_1e21_V_per_m2": -0.34, "asymmetry": 0.0, "Vzz_axis": "along c (towards a neighbouring S)", "isotope": "27Al", "quadrupole_coupling_size_MHz": 1.2, "highest_NQR_line_MHz": 0.361}, "S1": {"Vzz_1e21_V_per_m2": 3.97, "asymmetry": 0.0, "isotope": "33S", "quadrupole_coupling_size_MHz": 6.66, "highest_NQR_line_MHz": 3.33}, "S2": {"Vzz_1e21_V_per_m2": -4.86, "asymmetry": 0.29, "isotope": "33S", "quadrupole_coupling_size_MHz": 8.15, "highest_NQR_line_MHz": 4.13}, "S3": {"Vzz_1e21_V_per_m2": 3.52, "asymmetry": 0.24, "isotope": "33S", "quadrupole_coupling_size_MHz": 5.9, "highest_NQR_line_MHz": 2.98}}}, "structure": {"cell": {"a": 10.134, "c": 6.13}, "sites": [["La", "6c", 0.1439, 0.3736, 0], ["Ni", "2a", 0, 0, 0.3053], ["Al", "2b", "1/3", "2/3", 0.4229], ["S", "2b", "1/3", "2/3", 0.7846], ["S", "6c", 0.0875, 0.2227, 0.5644], ["S", "6c", 0.0999, 0.579, 0.2793]], "relaxed_in": "r²SCAN", "starting_structure": "a calculated one from the Materials Project"}, "ground_state": {"method": "r²SCAN", "program": "our DFT code", "energy_above_hull_meV_per_atom": 0, "magnetic_order": "antiferromagnetic"}, "notes_on_the_results": {"notes": ["By Löwdin's projections, Al's p orbital along the axis of Vzz holds 0.57 electrons, and the two across it 0.55 each on average. These counts move charge from anions to cations, so they compare only between sites with like neighbours, and to about 0.03 electron. In our tests an imbalance of under 0.2 electron followed the gradient poorly.", "Where the asymmetry is near 1, Vzz's sign and axis say little.", "The remaining notes are on the crystal's structure and ground state.", "Without a U, the gap in r²SCAN of a compound with moments on an open d shell can be several times too narrow."]}, "run_times": {"this_property": ["Our DFT code, r²SCAN single point with electric field gradients (24 atoms, 96 k-points, spin-polarised): 49 s on 16 vCPUs (AMD EPYC).", "Our DFT code, r²SCAN single point (24 atoms, 96 k-points, spin-polarised): 79 s on 16 vCPUs (AMD EPYC).", "Together these used 34 vCPU-minutes."]}}